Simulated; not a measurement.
{"formula": "Sr3CoIrO6", "space_group": "C2/c", "property": "orbital make-up of the electronic states", "method": {"name": "r²SCAN+U (U = 2.3 eV on Co), with Löwdin's projections of the states", "program": "our DFT code", "known_error": "In our tests on eleven compounds of Cr to Ni, VASP's U, which acts on other orbitals than our DFT code's, gave the d states 1 to 9 points more of the valence edge, in one made the lowest empty state another band's, and moved the d states' centre up by up to 0.4 eV and the anion's p down by up to 0.6 in the five where those were compared, while another choice of orbitals often changes a share by 10 to 60% of itself."}, "notes": ["Our DFT code projects the states on free atoms' orbitals, made orthogonal by Löwdin's method, and our own script averages over energy, so counts and shares are approximate.", "A shell's centre is the mean energy of the middle 80% of its filled states, over all its element's atoms, and its marks are the means around their 10% and 90% points. Its count includes its share of the bonds, so a formally empty shell has one too.", "What a shell has below the lowest energy that is counted, as in the 2s bands of N, O and F, is left out, so its count can be short.", "Energies are from the valence-band top, and states are counted down to −12 eV. A shell may have gaps between its marks, so its centre is a mean and needn't be a level. Weight in a distant band can pull a mark far out, and the centre too.", "The U lowers the filled states of the shell that it acts on and raises the empty ones, so these figures depend on its size.", "The shares of the highest filled and the lowest empty state are means over any states that are degenerate with them. Those within 0.3 eV can differ, since a flatter band nearby can outweigh that state.", "The rest of the states lies in shells that aren't named, such as most elements' outer s, or in no orbital, as between the atoms. Most metals' empty p shells aren't projected on, so their neighbours' counts and shares take in part of that weight.", "The empty d shell of Sr is projected on for the shares, and not for the counts.", "The d shell of Sr is wide enough to take in part of the neighbours' states, so its weight in the filled states can be too high.", "These states are calculated without spin–orbit coupling, which would split Ir 5d, and could mix or swap the make-up of the band edges.", "The remaining notes are on the crystal's structure and ground state.", "The ground state's two gaps alone don't show whether spin–orbit coupling has inverted the bands.", "The magnetic orders were compared without spin–orbit coupling, which is strong on Ir, and can change which is lowest.", "r²SCAN+U can choose the wrong magnetic order, or give one to a crystal that really has none.", "With a U, an order of the d orbitals can distort a crystal far more than it really does."], "caution": "The crystal's structure or ground state is in some doubt; see the notes after the results.", "values": {"filled_shells": {"Co 3d": {"electrons_per_atom": 7.2, "centre_eV": -3.86, "lower_mark_eV": -6.0, "upper_mark_eV": -1.5}, "Ir 5d": {"electrons_per_atom": 6.7, "centre_eV": -3.51, "lower_mark_eV": -6.2, "upper_mark_eV": -0.2}, "O 2p": {"electrons_per_atom": 5.2, "centre_eV": -3.53, "lower_mark_eV": -5.9, "upper_mark_eV": -1.5}}, "shares_within_0.3_eV_of_the_valence_band_top_percent": {"Ir 5d": 52, "O 2p": 38, "Co 3d": 4, "Sr 4d": 3, "the rest": 2}, "shares_within_0.3_eV_of_the_conduction_band_bottom_percent": {"Ir 5d": 59, "O 2p": 29, "Co 3d": 6, "Sr 4d": 3, "the rest": 2}, "shares_of_the_highest_filled_state_percent": {"Ir 5d": 52, "O 2p": 41, "Co 3d": 3, "Sr 4d": 1, "the rest": 2}, "shares_of_the_lowest_empty_state_percent": {"Ir 5d": 62, "O 2p": 19, "Co 3d": 12, "Sr 4d": 4, "the rest": 4}, "other_spins_edge_below_the_valence_band_top_eV": 0.01, "other_spins_edge_above_the_conduction_band_bottom_eV": 2.57, "top_and_bottom_have_opposite_spins": false}, "structure": {"cell": {"a": 9.39, "b": 9.62, "c": 6.605, "beta": 93.19}, "sites": [["Sr", "4e", 0, 0.113, 0.25], ["Sr", "8f", 0.1822, 0.4308, 0.3826], ["Co", "4e", 0, 0.7436, 0.25], ["Ir", "4c", 0.25, 0.25, 0], ["O", "8f", 0.0564, 0.3453, 0.0289], ["O", "8f", 0.1267, 0.0889, 0.9073], ["O", "8f", 0.2289, 0.3189, 0.7141]], "relaxed_in": "r²SCAN+U (U = 2.3 eV on Co)", "starting_structure": "a calculated one from the Materials Cloud three-dimensional crystals database, as copied in the data set Massive Atomic Diversity"}, "ground_state": {"method": "r²SCAN+U", "program": "our DFT code", "energy_above_hull_meV_per_atom": 0, "magnetic_order": "ferromagnetic", "kind_of_order_is_decided_in_this_method": false}, "notes_on_the_results": {"notes": ["The remaining notes are on the crystal's structure and ground state.", "The crystal's relaxation began in space group R-3c with 22 atoms in the primitive cell, and didn't keep that symmetry.", "The magnetic order is undecided, since the lowest states are too close to rank with confidence.", "The electrons with a U may settle in several states, and this is the lowest that a search found in this cell.", "The crystal has moments on Ir, which has no U, and in our tests on such compounds the gap in r²SCAN+U was typically a third of HSE06's."]}, "run_times": {"this_property": ["Our DFT code, r²SCAN+U single point with density of states, 2 runs (22 atoms, 5×5×5 k-mesh, 9×9×9 k-mesh for the density of states, spin-polarised): 1.9 to 2.0 min each on 16 vCPUs (AMD EPYC).", "Of these, the runs added for the analysis of the shells (methods run: r²SCAN+U) used 32 vCPU-minutes.", "Of these, the runs added for the analysis of the band edges (methods run: r²SCAN+U) used 31 vCPU-minutes.", "A calculation may also rest on runs that weren't added for it."]}}